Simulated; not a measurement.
{"formula": "ErSi", "space_group": "Pnma", "property": "relaxed structure and formation energy", "method": {"name": "r²SCAN", "program": "our DFT code", "known_error": "On compounds of trivalent lanthanides with 4f in the core in our tests, it missed measured volumes by 1.5% and five formation enthalpies by 0.1 eV per atom on average. Its competing phases and elements may have used one too. Put on one zero, their energies agreed within 0.13 meV per atom in nine of ten, but about one magnetic run in fifty ended in another state."}, "notes": ["A learned potential took the relaxation's first steps, and DFT finished it. No distortion of lower symmetry was looked for, except any that an order of spins or orbitals brings, so the crystal may be unstable against one.", "The hull is built from a list of measured and predicted phases of these elements, in the same method. Most of those were relaxed by a learned potential and then loosely by DFT, which in a few left the potential's cell as it was.", "The states at the Fermi level are averaged over about 0.1 eV.", "Er is calculated as trivalent, with its 4f electrons held in the core, so their moment and levels are left out. Its PAW file is pslibrary's, regenerated with an added f projector that was set by agreement with VASP."], "values": {"formation_energy_eV_per_atom": -0.891, "energy_above_hull_meV_per_atom": 0, "band_gap_eV": 0.0, "states_at_fermi_level_per_eV_per_atom": 0.42, "unenhanced_sommerfeld_coefficient_mJ_per_K2_per_mol_of_atoms": 0.99, "density_g_per_cm3": 7.8, "volume_Å3_per_atom": 20.81, "magnetic_order_without_4f_moments": "none", "dimensions_of_bonding": 3, "is_polar": false, "nearest_neighbours_Å": {"Si–Si": 2.47, "Er–Si": 2.91}, "neighbours": {"Er": "7 Si at 2.91 to 3.12 Å and 6 Er (4 at 3.57 and 2 at 3.62 Å)", "Si": "2 Si at 2.47 Å (100° apart) and 7 Er at 2.91 to 3.12 Å"}, "lowest_mixture_of_other_formulas": [{"formula": "Er11Si10", "space_group": "I4/mmm", "share_of_atoms": 0.656, "formation_energy_eV_per_atom": -0.823, "structure_is_by_analogy": true}, {"formula": "Er5Si6", "space_group": "Cmmm", "share_of_atoms": 0.344, "formation_energy_eV_per_atom": -0.817, "structure_is_from": "Alexandria"}], "energy_above_that_mixture_meV_per_atom": -70}, "measured": ["Measured: density 7.874 g/cm³ (FeB type, X-ray).", "Measured on ErSi (Cmcm): volume 20.49 Å³/atom (diffraction).", "Measured on ErSi (Cmcm): volume 20.52 Å³/atom (diffraction)."], "structure": {"cell": {"a": 7.8, "b": 3.796, "c": 5.622}, "sites": [["Er", "4c", 0.1791, 0.25, 0.115], ["Si", "4c", 0.0384, 0.25, 0.6301]], "relaxed_in": "r²SCAN", "before_relaxation": {"source": "a calculated one from the Materials Project", "space_group": "Pnma", "cell": {"a": 7.802, "b": 3.789, "c": 5.625}, "sites": [["Er", "4c", 0.1792, 0.25, 0.1149], ["Si", "4c", 0.0384, 0.25, 0.6299]]}}, "notes_on_the_results": {"notes": ["The formation energy is relative to hcp Er (with weak ferromagnetic 5d moments in r²SCAN; another order or stacking of that metal may lie slightly lower) and diamond Si.", "Another structure of this formula, a measured one (COD 1528129) in space group Cmcm, lies 1 meV per atom above the crystal, which counts as a tie, and has nearly the same volume.", "The relaxed crystal is itself among the listed phases, one from the Materials Project, and the Materials Project or the COD lists a sample in its space group.", "Formation energies here have false steps from one lanthanide to the next. The energy above the hull mostly cancels these steps. These calculations overstate the lanthanides' contraction. In our r²SCAN tests against measured cells, insulators' volumes were typically 2% too large with Pr or Nd and 1 to 2% too small with Dy to Tm, against 0.5% too large with Y, La or Lu.", "No lower state came from starting with parallel or opposed spins. The first, coarse run had moments, which died in the relaxation.", "In r²SCAN the crystal came out without moments, but a metal with much Er can have a lower state with weak 5d moments, as the element has. Its formation energy, and any height above the hull, would then be slightly too high."]}, "run_times": {"relaxation_and_ground_state": ["The learned potential PET-OMat, first guess at the structure, which DFT may not use (8 atoms): 10 s on 4 vCPUs (AMD EPYC).", "Our DFT code, r²SCAN single point, 12 runs: from 4 s (8 atoms, 210 k-points, light settings) to 38 s (8 atoms, 210 k-points, spin-polarised, light settings) on 4 vCPUs, summing to 3.6 min.", "Our DFT code, r²SCAN relaxation, 2 runs (8 atoms, 240 k-points, spin-polarised, 5 steps): 28 to 39 s each on 4 vCPUs.", "Our DFT code, r²SCAN single point with band energies (8 atoms, 280 k-points, bands at 212 k-points): 8 s on 4 vCPUs (AMD EPYC 9R45).", "Together these used 20 vCPU-minutes."]}}